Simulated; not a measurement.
{"formula": "Au2O3", "space_group": "Fdd2", "property": "self-trapping of a carrier as a small polaron", "of": {"carrier": "hole"}, "method": {"name": "r²SCAN supercell at one k-point, searched from several distortions in PBEsol, with the carrier's self-interaction avoided by taking its energy from an orbital of the distorted, neutral cell and its forces from a run with a twentieth of it", "program": "VASP 6.6.1, with our DFT code for the permittivities", "known_error": "In 34 cases in oxides and halides, of which only three were free holes, it agreed with measurement on whether a carrier traps itself."}, "notes": ["A starting distortion around a single atom was calculated for O and Au.", "The values leave out spin–orbit coupling.", "The remaining notes are on the crystal's structure and ground state.", "In our tests on compounds of Rh, Ir, Pd, Pt or Au with oxygen or a halogen, the gap in r²SCAN was typically 30 to 50% narrower than HSE06's, which may itself be too wide."], "structure": {"cell": {"a": 10.539, "b": 12.871, "c": 3.907}, "sites": [["Au", "16b", 0.1168, 0.2045, 0], ["O", "8a", 0, 0, 0.0648], ["O", "16b", 0.0188, 0.3321, 0.1348]], "relaxed_in": "r²SCAN", "starting_structure": "a measured one from the Crystallography Open Database"}, "values": {"trapping_energy_eV": 0.0}, "ground_state": {"method": "r²SCAN", "program": "our DFT code", "energy_above_hull_meV_per_atom": 0, "magnetic_order": "none"}, "notes_on_the_results": {"notes": ["The supercell has 80 atoms, and its images lie 10.5 Å apart. In that cell, at one mean-value k-point, away from Γ, VASP relaxed five starting distortions with PBEsol, in which none bound the hole, and then the likeliest of them with r²SCAN. In r²SCAN, at that k-point, the undistorted cell's highest filled orbital is 63% on O and 37% on Au, counting only what lies within spheres about the atoms.", "No self-trapped hole was found. From the likeliest starting structure it spread too far to count as localised in both functionals, even when the forces that it exerts on the atoms were artificially increased. So the trapping energy is given as 0. A large polaron, wider than the cell, isn't ruled out."]}, "run_times": {"this_property": ["Our DFT code, r²SCAN single point (10 atoms, 81 k-points): 7 s on 4 vCPUs (AMD EPYC).", "Our DFT code, r²SCAN DFPT Γ-point phonons, permittivity and Born charges with their ground state (10 atoms, 160 k-points, further k-points of its own for the field's response): 37 s on 16 vCPUs (AMD EPYC).", "pydefect, finite-size charge corrections, 2 runs: 3 s each on 4 vCPUs (AMD EPYC)."]}}